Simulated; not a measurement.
{"material": "amorphous Al₆₁Hf₃₀Zr₉ oxide", "family": "amorphous high-κ oxides", "design": {"base": "Al", "second": "Zr", "second_percent": 9, "third": "Hf", "third_percent": 30, "fourth": null, "fourth_percent": 0, "nitrogen": 0}, "nominal_atomic_percent": {"Al": 22.63, "Hf": 11.13, "O": 62.89, "Zr": 3.34}, "method": "The learned potential PET-MAD-S 1.6 cooled 6 melts of about 99 atoms (starting temperature 3700 to 4300 K) at 81 to 95 K/ps, with its pressure corrected to DFT's, to 45% of their starting temperature, and then to 300 K in a few ps. r²SCAN+rVV10 then relaxed each glass's atoms and volume at 0 K. Springs kept the hot anions from pairing. So fast a quench leaves more disorder than a real glass has, and the composition may really crystallise or unmix. VASP then calculated the cells in r²SCAN+rVV10 at one k-point, without spin. A cell counts as relaxed if no force is over 0.15 eV/Å. A learned potential proposes how the ions follow a strain or a field, and directions in which it slides are pinned. That can leave one cell's modulus a fifth too high. The moduli are Voigt's averages, an upper bound. Neighbours are counted within 1.32 times the cation's usual distance to its three nearest anions, and their means are over the cations. The mean bond length averages each kind of bond's median. The formation energy is from the elements' crystals and molecules, whose runs had their own cutoff and k-meshes, with no correction. The electrons' responses are plain r²SCAN's. The spectrum is of independent electrons on a finer mesh, with the empty bands raised by HSE06's shift. Tauc's line is fitted where α is 30,000 to 200,000 per cm, and no gap is given where it ends well below the cells' lowest transitions. The index is at 633 nm, from ε∞ in a finite field, with that spectrum's dispersion.", "check_against_measurements": {"summary": "Against measurements on dense films and bulk glasses of oxides and oxynitrides, this method's mean error, and its root-mean-square error in a change, were: density 1% low and 5% (45 cases); Young's modulus 18% low and 21% (29 cases); index 1% high and 3% (34 cases); dielectric constant κ 3% low and 37% (76 cases); Tauc gap 13% low and 23% (31 cases, and 1 with no value). Over amorphous materials of all sorts, they were 1% high and 2% for 50 bond lengths, and 1% high and 13% for 53 coordination numbers. No formation energy or thermal conductivity was compared.", "properties": {"density": {"bar": "met", "least_change_taken_as_resolved": "12%"}, "Young's modulus": {"bar": "missed, with an error in a change of 21% (23% among films), against a bar of 11% and 64% for predicting no change", "least_change_taken_as_resolved": "26%"}, "refractive index": {"bar": "missed, with an error in a change of 4.1% among films, against a bar of 3.5% and 19% for predicting no change", "least_change_taken_as_resolved": "7%"}, "dielectric constant κ": {"bar": "missed, with an error in a change of 37% (45% among films), against a bar of 15% and 90% for predicting no change", "least_change_taken_as_resolved": "57%"}, "Tauc gap": {"bar": "missed, with an error in a change of 23%, against a bar of 9% and 39% for predicting no change", "least_change_taken_as_resolved": "26%"}, "mean bond length": {"bar": "missed, with an error in a change of 2.7% among films, against a bar of 2% and 22% for predicting no change", "least_change_taken_as_resolved": "4%"}, "mean coordination number": {"bar": "missed, with an error in a change of 13% (15% among films), against a bar of 10% and 69% for predicting no change", "least_change_taken_as_resolved": "17%"}}}, "density_g_per_cm3": {"mean": 5.64, "standard_error": 0.085, "cells": 6}, "youngs_modulus_gpa": {"mean": 144.753, "standard_error": 10.791, "cells": 6}, "refractive_index": {"mean": 1.863, "standard_error": 0.014, "cells": 4}, "static_dielectric_constant": {"mean": 13.012, "standard_error": 0.625, "cells": 4}, "tauc_gap_ev": {"mean": 5.597, "standard_error": 0.116, "cells": 4}, "mean_coordination": {"mean": 5.332, "standard_error": 0.09, "cells": 6}, "mean_bond_length_angstrom": {"mean": 1.951, "standard_error": 0.003, "cells": 6}, "formation_energy_ev_per_atom": {"mean": -3.419, "standard_error": 0.01, "cells": 6}, "reuss_lower_bound_on_youngs_modulus_gpa": 118.972, "neighbours": {"Al": {"O": {"number": 4.679, "median_distance_angstrom": 1.811}}, "Hf": {"O": {"number": 6.364, "median_distance_angstrom": 2.107}}, "O": {"Al": {"number": 1.681, "median_distance_angstrom": 1.811}, "Hf": {"number": 1.126, "median_distance_angstrom": 2.107}, "Zr": {"number": 0.338, "median_distance_angstrom": 2.129}}, "Zr": {"O": {"number": 6.3, "median_distance_angstrom": 2.129}}}, "spectrum": {"note": "Near and below the gap it includes the defect states that so fast a quench leaves.", "photon_energy_ev": [4.6, 5.1, 5.6, 6.1, 6.6, 7.1, 7.6, 8.1, 8.6], "epsilon_2": [0.0, 0.0, 0.021, 0.225, 0.62, 1.423, 2.241, 2.937, 3.279]}, "notes_on_the_results": {"remarks": ["HSE06's highest filled and lowest empty levels at Γ, which may be a defect's, lie 5.53, 5.54, 5.33, 5.55 eV apart in the cells. It puts the six levels on each side of the gap 1.18 eV further apart, on average, than r²SCAN does.", "Tauc's line is fitted to the cells' mean r²SCAN spectrum of independent electrons, raised by that much, where α is 30,000 to 200,000 cm⁻¹. α first reaches 10,000 cm⁻¹ at 5.85 eV and 100,000 cm⁻¹ at 6.65 eV.", "The cells' own indices are 1.900, 1.836, 1.856, 1.856, and those cells' mean density is 5.595 g/cm³."]}, "run_times": ["melt and quench on the learned potential PET-MAD-S 1.6 (with VASP's single points, to correct its pressure), 6 runs (97 to 102 atoms): 7,109 to 8,109 s each on 4 vCPUs (AMD EPYC).", "r²SCAN+rVV10 relaxation in VASP, 6 runs (97 to 102 atoms): 362 to 947 s each on 16 vCPUs (AMD EPYC, Intel Xeon).", "r²SCAN response to a field in VASP, 4 runs (97 to 102 atoms): 621 to 2,028 s each on 16 vCPUs (AMD EPYC, Intel Xeon).", "r²SCAN+rVV10 force constants in VASP, 4 runs (97 to 102 atoms): 512 to 631 s each on 16 vCPUs (AMD EPYC, Intel Xeon).", "r²SCAN+rVV10 elastic constants in VASP, 6 runs (97 to 102 atoms): 672 to 2,283 s each on 16 vCPUs (AMD EPYC, Intel Xeon).", "HSE06 levels in VASP, 4 runs (97 to 102 atoms): 154 to 239 s each on 16 vCPUs (AMD EPYC, Intel Xeon).", "r²SCAN optical spectrum in VASP, 4 runs (97 to 102 atoms): 417 to 863 s each on 16 vCPUs (AMD EPYC)."]}